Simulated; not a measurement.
{"formula": "CuVO(SeO3)2", "space_group": "P2_1/c", "property": "a calculation that gave no result", "of": {"calculation": "magnetocrystalline anisotropy", "settings": {"functional": "r2SCAN", "self-consistent": false}}, "method": {"name": "magnetocrystalline anisotropy, for the crystal as relaxed in r²SCAN+rVV10", "program": "dft"}, "notes": ["The remaining notes are on the crystal's structure and ground state.", "r²SCAN binds monovalent Cu in oxides too weakly against divalent Cu and the metal, by about 0.1 eV for each Cu atom in our test against measurement. So it makes Cu₂O unstable against CuO and Cu, though the real one is stable.", "Without a U, the gap in r²SCAN+rVV10 of a compound with moments on an open d shell can be several times too narrow.", "r²SCAN+rVV10 can choose the wrong magnetic order, or give one to a crystal that really has none."], "structure": {"cell": {"a": 7.865, "b": 8.826, "c": 8.415, "beta": 101.04}, "sites": [["Cu", "4e", 0.1323, 0.1231, 0.4836], ["V", "4e", 0.2005, 0.5068, 0.4454], ["Se", "4e", 0.1771, 0.673, 0.785], ["Se", "4e", 0.383, 0.2305, 0.2506], ["O", "4e", 0.0587, 0.595, 0.6103], ["O", "4e", 0.0822, 0.5923, 0.9325], ["O", "4e", 0.0839, 0.6534, 0.2748], ["O", "4e", 0.2286, 0.181, 0.0787], ["O", "4e", 0.2772, 0.1028, 0.7702], ["O", "4e", 0.3349, 0.1074, 0.3873], ["O", "4e", 0.365, 0.6109, 0.5179]], "relaxed_in": "r²SCAN+rVV10", "starting_structure": "a measured one from the Crystallography Open Database"}, "ground_state": {"method": "r²SCAN+rVV10", "program": "dft", "energy_above_hull_meV_per_atom": 15, "magnetic_order": "antiferromagnetic"}, "notes_on_the_results": {"notes": ["The anisotropy is not settled, since second variation couldn't be solved, and self-consistent runs alone aren't made for an order of so low a symmetry. The finest k-mesh has 18 points, with a smearing of 0.05 eV."]}, "run_times": {"this_calculation": ["r²SCAN single point with force-theorem magnetic anisotropy, stopped by an error (88 atoms, 18 k-points, spin-polarised): 8.4 min on 16 vCPUs (AMD EPYC).", "r²SCAN single point (88 atoms, 18 k-points, spin-polarised): 2.5 min on 16 vCPUs (AMD EPYC).", "pymatgen, Ewald sums of magnetic dipoles: 1 s on 4 vCPUs (AMD EPYC).", "Together these used 2.9 vCPU-hours."]}}